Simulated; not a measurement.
{"formula": "V2Ru3Zn", "space_group": "P4/mmm", "property": "surface energy and work function", "of": {"face": "(1 0 0)", "termination": "half a plane of Ru, with V2Zn at 1.50 Å beneath it as cut"}, "method": {"name": "r²SCAN on a slab", "program": "dft", "known_error": "In our r²SCAN tests on four faces of Fe and Ni, work functions were 0.25 to 1.0 eV too low, and Fe's mean surface energy matched measurement; other magnets' are untested."}, "notes": ["The slab was started in the crystal's magnetic order, and no other was tried at the face.", "The surface stress is rough: in our test on one face of a metal, it went from 0.8 to 1.9 N/m with the mesh and the thickness.", "The cut leaves half of one plane on each side, and a face that ends in a whole plane can have very different values.", "The cut breaks 29.9 V–Ru (2.50 to 2.63 Å), 14.9 Ru–Ru (2.99 to 3.19 Å), 14.9 Ru–Zn (2.65 Å), 7.5 V–V (2.99 Å) and 3.7 Zn–Zn (2.99 Å) bonds per nm², for the two new faces together.", "The slab is bare and stoichiometric. A learned potential (PET-OMat) chose its cut and starting positions, from which r²SCAN relaxed it. A reconstruction may have been missed, and no other thickness was tried."], "caution": "The crystal's structure or ground state is in some doubt; see the notes after the results.", "values": {"surface_energy_J_per_m2": 2.86, "work_function_eV": 3.82, "tensile_surface_stress_averaged_over_directions_N_per_m": 1.8, "outer_atoms_move_out_from_slab_middle_A": {"Ru": -0.2}}, "structure": {"cell": {"a": 2.992, "c": 8.955}, "sites": [["V", "2g", 0, 0, 0.1744], ["Ru", "1c", 0.5, 0.5, 0], ["Ru", "2h", 0.5, 0.5, 0.3221], ["Zn", "1b", 0, 0, 0.5]], "relaxed_in": "r²SCAN", "starting_structure": "a calculated one from the Open Quantum Materials Database", "slab": {"atoms": 48, "thickness_A": 12.0, "surface_cell": {"a": 2.99, "b": 17.91, "gamma": 90.0}}}, "ground_state": {"method": "r²SCAN", "program": "dft", "energy_above_hull_meV_per_atom": 0, "magnetic_order": "ferromagnetic", "kind_of_order_is_decided_in_this_method": false}, "notes_on_the_results": {"notes": ["Another cut of this face gives 2.84 J/m², as the mean of its two sides.", "Another cut of this face gives 2.92 J/m².", "The remaining notes are on the crystal's structure and ground state.", "DFT often gives a metal weak moments that the real one lacks, so this one's may not be real."]}, "run_times": {"this_property": ["The learned potential PET-OMat, first guess at the structure, which DFT may not use (6 atoms): 8 s on 4 vCPUs (Intel Xeon).", "The learned potential PET-OMat, screening and relaxations of candidate slabs, 3 runs (at most 96 atoms): from 31 s (1 face) to 99 s (14 faces) on 16 vCPUs, summing to 2.8 min.", "r²SCAN relaxation in a fixed cell, 6 runs (spin-polarised, cell with vacuum): from 30 s (12 atoms, 169 k-points, 4 steps) to 6.9 min (48 atoms, 39 k-points, 5 steps) on 16 vCPUs (Intel Xeon), summing to 17 min.", "r²SCAN single point, 2 runs: 20 s (6 atoms, 2,888 k-points) and 59 s (12 atoms, 361 k-points, cell with vacuum) on 4 vCPUs (Intel Xeon).", "r²SCAN single point, 12 runs (spin-polarised): from 20 s (6 atoms, 2,888 k-points) to 4.3 min (48 atoms, 76 k-points, cell with vacuum) on 16 vCPUs (Intel Xeon), summing to 17 min.", "Together these used 9.9 vCPU-hours.", "These runs were for 5 cuts of its faces together."]}}